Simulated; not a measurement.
{"formula": "Sr2CoO4", "space_group": "I4/mmm", "property": "surface energy and work function", "of": {"face": "(1 1 0)", "termination": "half a plane of O, with Sr2CoO2 at 1.35 Å beneath it as cut"}, "method": {"name": "r²SCAN on a slab", "program": "dft"}, "notes": ["The cut leaves half of one plane on each side, and a face that ends in a whole plane can have very different values.", "The cut breaks 24.1 Sr–O (2.56 to 2.70 Å) and 6.0 Co–O (1.86 to 1.94 Å) bonds per nm², for the two new faces together.", "The slab is bare and stoichiometric. A learned potential (PET-OMat) chose its cut and starting positions, from which r²SCAN relaxed it, with its middle held.", "The remaining notes are on the crystal's structure and ground state.", "A real form can lie above another if it is made at high pressure or temperature. DFT can also misrank two forms, as r²SCAN puts rutile above anatase, and hcp Co above bcc.", "Without a U, r²SCAN can turn an insulating oxide or halide with moments into a metal.", "r²SCAN can give a metal moments that are too large, or that the real one lacks, and can choose the wrong order."], "caution": "Some of these results are doubtful; see the notes after them.", "structure": {"cell": {"a": 3.806, "c": 12.329}, "sites": [["Sr", "4e", 0, 0, 0.358], ["Co", "2a", 0, 0, 0], ["O", "4c", 0, 0.5, 0], ["O", "4e", 0, 0, 0.1548]], "relaxed_in": "r²SCAN", "starting_structure": "a calculated one from the Materials Project", "slab": {"atoms": 56, "thickness_A": 10.8, "surface_cell": {"a": 5.38, "b": 12.33, "gamma": 90.0}}}, "values": {"surface_energy_J_per_m2": null, "work_function_eV": null}, "ground_state": {"method": "r²SCAN", "program": "dft", "energy_above_hull_meV_per_atom": 18, "magnetic_order": "ferromagnetic", "kind_of_order_is_decided_in_this_method": false}, "notes_on_the_results": {"notes": ["The slab, or the cell that it's set against, may not have kept the crystal's state of spins and orbitals. So its figures are unreliable, and none is given as a value.", "In r²SCAN+U (U = 2.3 eV on Co) the crystal is a metal. Here it's relaxed and cut without the U, which our slabs keep only for closed shells, or for magnets with a clear gap. The slab's d or f electrons may still have settled in other orbitals than the crystal's, which isn't checked directly.", "The remaining notes are on the crystal's structure and ground state.", "The crystal lies 18 meV per atom above another structure of this formula, one built by analogy with a form of Ba₂CoO₄, in space group P2_1/c.", "The magnetic order is undecided, since the lowest states are too close to rank with confidence.", "A distortion to a lower symmetry strains the crystal by up to 2.1%, which is averaged out in the structure that is given."], "on_the_method": {"known_error": "None applies, since it gives no value."}}, "run_times": {"this_property": ["The learned potential PET-OMat, first guess at the structure, which DFT may not use (7 atoms): 8 s on 4 vCPUs (AMD EPYC).", "The learned potential PET-OMat, screening and relaxations of candidate slabs, 3 runs (at most 96 atoms): from 48 s (1 face) to 4.9 min (13 faces) on 16 vCPUs, summing to 6.7 min.", "r²SCAN relaxation in a fixed cell, 6 runs (spin-polarised, cell with vacuum): from 26 s (14 atoms, 100 k-points, 5 steps) to 6.6 min (42 atoms, 30 k-points, 7 steps) on 16 vCPUs (AMD EPYC), summing to 23 min.", "r²SCAN single point, 8 runs (spin-polarised): from 24 s (14 atoms, 210 k-points, cell with vacuum) to 9.9 min (42 atoms, 63 k-points, cell with vacuum) on 16 vCPUs (AMD EPYC), summing to 34 min.", "r²SCAN single point, 2 runs (spin-polarised): 5.7 min (14 atoms, 1,375 k-points) and 6.7 min (7 atoms, 2,310 k-points) on 4 vCPUs (Intel Xeon).", "r²SCAN single point with band energies (56 atoms, 55 k-points, bands at 18 k-points, spin-polarised, cell with vacuum): 2.5 min on 16 vCPUs (AMD EPYC).", "Together these used 18 vCPU-hours.", "These runs were for 6 cuts of its faces together."]}}